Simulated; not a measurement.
{"what": "Decomposition of RhCl(CO)2 in the gas", "formula": "RhC2O2Cl", "about": "The first step by which one uncharged molecule falls into two, in the gas, which competes with atomic layer deposition. Routes of several steps, chains of radicals, reactions between molecules and those on surfaces weren't searched, and any of them can be far faster. The molecule is a precursor, a co-reactant or a possible by-product of a cycle that deposits a conductor, and may never have been made. Formulas show which atoms are joined, and no multiple bonds.", "method": {"program": "The DFT code, in Gaussian basis sets, with all electrons and scalar relativity (X2C), but for the values that are marked as in plane waves.", "search": "The learned potential OrbMol-v2 searched each species' shapes, conformers and spins. It also ranked the breaking of every bond outside a ring, and the usual eliminations, in which an atom or group moves through a ring of up to six to another that then leaves. It sought the saddles of up to six with low products. DFT followed the loss of each ligand from a metal, and what the potential found likeliest of the rest. Retro-ene steps, those that break two bonds of a ring, and most within one alkyl group weren't searched.", "structures": "The lowest few forms of each low spin, and the saddles, were relaxed in PBE0-D3(BJ), which also gave the harmonic vibrations. That used x2c-TZVPPall on C and H, and the energies' basis on other atoms.", "energies": "Single points on those structures, each with a search for lower electronic states, in x2c-TZVPPall (quadruple zeta from K on) with added diffuse functions, and with no counterpoise correction. Open shells are unrestricted, and so is a singlet where that lowers it. Each species has the spin that is lowest in ωB97M-V, which is the main method, and a saddle has the molecule's. ωB97M(2) is a double hybrid, which can fail badly for a partly filled d shell.", "CCSD(T)": "On restricted Hartree–Fock orbitals, in x2c-TZVPPall, plus MP2's change on going to x2c-QZVPPall with added diffuse functions. Hf to Hg instead have cc-pwCVTZ-PP and cc-pwCVQZ-PP, with core potentials. The valence is correlated, with any shells just under it. It isn't extrapolated to a complete basis.", "plane_waves": "Four functionals that are used on metals' surfaces are shown for comparison, and enter no rate. They are PAW single points on the same structures and spins, with 10 Å or more between periodic images, and cutoffs centred on 510 or 570 eV. RPBE has no dispersion, and optB88-vdW is close kin to rev-vdW-DF2, so their agreement shows little.", "thermal_terms": "An ideal gas of rigid rotors with unscaled harmonic vibrations, in one conformer. The entropy of modes under about 100 cm⁻¹ is damped by Grimme's formula. All the methods share these terms, and the spin–orbit shift.", "charges_and_bond_orders": "Intrinsic charges come from the DFT code's own form of intrinsic atomic orbitals, and bond orders are Wiberg–Mayer indices in similar orbitals.", "rates": "A channel with a saddle has transition-state theory's rate, with no tunnelling. One without is a rough ceiling, as no path was calculated: the equilibrium constant, times the rate at which its products would rejoin at every collision of hard spheres 5 Å across. That ceiling and kT/h cap every channel. A barrier to rejoining, a change of spin or the need to line up can make the real rate lower by powers of ten. Each is then slowed to 100 Pa of N2 by Lindemann and Hinshelwood's formula, with strong collisions and harmonic states. They're forward rates alone, and an error of 10 kJ/mol changes one 8-fold at 300 °C. The shared entropies' error can be tenfold too, and isn't in the spread."}, "check_against_measurements": "On 25 measured binding enthalpies of neutral ligands (mostly CO on transition metals, and amines and ethers on group 13), ωB97M-V is off by a mean of 13 kJ/mol (12%), and misses the marks that were set beforehand. On 30 measured transition metals' bond enthalpies (nearly all to F, Cl or methyl, and none of them to Zr or Hf), ωB97M-V is off by a mean of 18 kJ/mol (4.8%), and passes the marks that were set beforehand. On 19 measured enthalpies of splitting dimers (halides of Li, Na, K, Al, Ga, In, Sn and Fe, and Al2Me6), ωB97M-V is off by a mean of 5 kJ/mol (3.1%), and passes the marks that were set beforehand. Its cases on iron's chlorides hadn't all given a value. Those had too few cases like this molecule's fastest channel to check it. Against 5 measured rates of silanes' and aluminium alkyls' eliminations at high pressure, the rates were off by a mean factor of 18.1 in ωB97M-V, 19.8 in PBE0-D3(BJ) and 86.0 in r²SCAN-D4. As free-energy barriers, in ωB97M-V, 8 differences between them of over 0.2 eV (0.68 on average) were 29% off, and 100% had the right sign. So ωB97M-V missed our pass mark (tenfold, with differences under 50% off and 85% right in sign). No transition metal's rate was checked, nor the slowing at low pressure.", "searched": {"starts_of_the_molecule": 26, "channels_ranked_by_the_learned_potential": 4, "saddles_sought": 0, "saddles_that_it_found": 0}, "doubts": ["Some of these results are doubtful; see the notes after them."], "channels": [{"reaction": "Rh2Cl2(CO)4 → Rh2Cl2(CO)3 + CO", "how": "a ligand leaves the metal", "products_less_the_molecule": {"enthalpy_at_298_K_kJ_per_mol": {"ωB97M-V": 198.9, "PBE0-D3(BJ)": 227.9, "r²SCAN-D4": 247.6, "ωB97M(2)": 225.6}, "agreement": "They agree on its sign, and span 49 kJ/mol, or 24% of ωB97M-V's.", "the_same_in_plane_waves": {"rev-vdW-DF2": 237.4, "r²SCAN+rVV10": 249.0, "optB88-vdW": 232.0, "RPBE": 207.3}, "spin–orbit_shift_within_those_kJ_per_mol (self-consistent two-component PBE0's)": -1.0, "PBE0-D3(BJ)_entropy_at_298_K_and_1_bar_J_per_mol_K": 169}, "ceiling_on_the_forward_rate_at_300_°C": {"log10_per_s_in_100_Pa_of_N2": {"ωB97M-V": 0.6, "PBE0-D3(BJ)": -2.0, "r²SCAN-D4": -3.8, "ωB97M(2)": -1.8}, "in_ωB97M-V": {"at_high_pressure": {"log10_per_s": 0.6, "Arrhenius_energy_kJ_per_mol": 198, "log10_of_the_prefactor_per_s": 18.7}, "log10_of_the_share_of_10_Pa_of_this_reactant_that_this_step_alone_would_split_at_equilibrium": -2.6}}}, {"reaction": "RhCl(CO)2 → RhCl(CO) + CO", "how": "a ligand leaves the metal", "products_less_the_molecule": {"enthalpy_at_298_K_kJ_per_mol": {"ωB97M-V": 166.5, "PBE0-D3(BJ)": 196.3, "r²SCAN-D4": 223.0, "ωB97M(2)": 206.9, "CCSD(T)": 195.4}, "agreement": "They agree on its sign, and span 56 kJ/mol, or 34% of ωB97M-V's.", "the_same_in_plane_waves": {"rev-vdW-DF2": 259.4, "r²SCAN+rVV10": 224.0, "optB88-vdW": 246.7, "RPBE": 215.3}, "spin–orbit_shift_within_those_kJ_per_mol (self-consistent two-component PBE0's)": -2.7, "PBE0-D3(BJ)_entropy_at_298_K_and_1_bar_J_per_mol_K": 142}, "spin": "Reaching the products' lowest spins needs a change of spin, whose crossing wasn't calculated.", "ceiling_on_the_forward_rate_at_300_°C": {"log10_per_s_in_100_Pa_of_N2": {"ωB97M-V": -0.7, "PBE0-D3(BJ)": -2.8, "r²SCAN-D4": -4.7, "ωB97M(2)": -3.5, "CCSD(T)": -2.7}, "in_ωB97M-V": {"at_high_pressure": {"log10_per_s": 2.1, "Arrhenius_energy_kJ_per_mol": 165, "log10_of_the_prefactor_per_s": 17.1}, "log10_of_the_share_of_10_Pa_of_this_reactant_that_this_step_alone_would_split_at_equilibrium": -1.9}}}, {"reaction": "RhCl(CO)2 → Rh(CO)2 + Cl", "how": "a ligand leaves the metal", "products_less_the_molecule": {"enthalpy_at_298_K_kJ_per_mol": {"ωB97M-V": 359.8, "PBE0-D3(BJ)": 359.6, "r²SCAN-D4": 373.0, "ωB97M(2)": 370.5, "CCSD(T)": 363.0}, "agreement": "They agree on its sign, and span 13 kJ/mol, or 4% of ωB97M-V's.", "the_same_in_plane_waves": {"rev-vdW-DF2": 371.0, "r²SCAN+rVV10": 375.3, "optB88-vdW": 363.8, "RPBE": 340.9}, "spin–orbit_shift_within_those_kJ_per_mol (self-consistent two-component PBE0's)": -3.7, "PBE0-D3(BJ)_entropy_at_298_K_and_1_bar_J_per_mol_K": 134}, "ceiling_on_the_forward_rate_at_300_°C": {"log10_per_s_in_100_Pa_of_N2": {"ωB97M-V": -15.9, "PBE0-D3(BJ)": -15.9, "r²SCAN-D4": -17.1, "ωB97M(2)": -16.9, "CCSD(T)": -16.2}, "in_ωB97M-V": {"at_high_pressure": {"log10_per_s": -15.8, "Arrhenius_energy_kJ_per_mol": 361, "log10_of_the_prefactor_per_s": 17.1}, "log10_of_the_share_of_10_Pa_of_this_reactant_that_this_step_alone_would_split_at_equilibrium": -10.8}}}], "oligomers": {"Rh2Cl2(CO)4 → 2 RhCl(CO)2": {"enthalpy_at_298_K_kJ_per_mol": {"ωB97M-V": 255.8, "PBE0-D3(BJ)": 243.5, "r²SCAN-D4": 242.0, "ωB97M(2)": 274.9}, "agreement": "They agree on its sign, and span 33 kJ/mol, or 13% of ωB97M-V's.", "the_same_in_plane_waves": {"rev-vdW-DF2": 225.3, "r²SCAN+rVV10": 247.6, "optB88-vdW": 228.0, "RPBE": 169.1}, "spin–orbit_shift_within_those_kJ_per_mol (self-consistent two-component PBE0's)": -0.2, "PBE0-D3(BJ)_entropy_at_298_K_and_1_bar_J_per_mol_K": 203}, "log10_of_the_share_of_formula_units_that_are_single_in_10_Pa": {"100 °C": {"ωB97M-V": -10.9, "PBE0-D3(BJ)": -10.0, "r²SCAN-D4": -9.9, "ωB97M(2)": -12.2}, "200 °C": {"ωB97M-V": -7.0, "PBE0-D3(BJ)": -6.4, "r²SCAN-D4": -6.3, "ωB97M(2)": -8.1}, "300 °C": {"ωB97M-V": -4.5, "PBE0-D3(BJ)": -4.0, "r²SCAN-D4": -3.9, "ωB97M(2)": -5.4}, "400 °C": {"ωB97M-V": -2.8, "PBE0-D3(BJ)": -2.3, "r²SCAN-D4": -2.3, "ωB97M(2)": -3.5}}}, "these_channels_together": {"conditions": "10 Pa of the vapour in 100 Pa of N2. In ωB97M-V at 300 °C the fastest is Rh2Cl2(CO)4 → Rh2Cl2(CO)3 + CO, which has only a ceiling. Each channel is weighted by the share of the formula units that are in its reactant.", "fastest_of_them_at_300_°C": "the same in every method", "log10_of_the_ceiling_on_the_forward_rate_per_s": {"100 °C": {"ωB97M-V": -9.1, "PBE0-D3(BJ)": -13.1, "r²SCAN-D4": -15.9, "ωB97M(2)": -12.8}, "200 °C": {"ωB97M-V": -3.2, "PBE0-D3(BJ)": -6.4, "r²SCAN-D4": -8.5, "ωB97M(2)": -6.1}, "300 °C": {"ωB97M-V": 0.6, "PBE0-D3(BJ)": -2.0, "r²SCAN-D4": -3.8, "ωB97M(2)": -1.8}, "400 °C": {"ωB97M-V": 3.3, "PBE0-D3(BJ)": 1.1, "r²SCAN-D4": -0.5, "ωB97M(2)": 1.2}}, "spread_across_methods_in_powers_of_ten": {"100 °C": 6.8, "200 °C": 5.4, "300 °C": 4.4, "400 °C": 3.7}, "°C_at_which_the_ceiling_on_the_forward_rate_reaches_0.01_per_s": {"ωB97M-V": 225, "PBE0-D3(BJ)": 300, "r²SCAN-D4": 350, "ωB97M(2)": 295}, "°C_at_which_Rh2Cl2(CO)4 → Rh2Cl2(CO)3 + CO_alone_would_split_1%_of_10_Pa_of_its_reactant_at_equilibrium": {"ωB97M-V": 340, "PBE0-D3(BJ)": 430, "r²SCAN-D4": 490, "ωB97M(2)": 420}}, "species": [{"species": "RhCl(CO)2", "spin_in_ωB97M-V": "singlet", "spins_relaxed_in_DFT": ["singlet", "triplet"], "in_PBE0-D3(BJ)": {"ligands": [{"ligand": "CO", "count": 1, "distances_Å": {"Rh–C": [1.854]}, "summed_bond_order": 0.97, "intrinsic_charge_e": -0.02}, {"ligand": "CO", "count": 1, "distances_Å": {"Rh–C": [1.792]}, "summed_bond_order": 1.2, "intrinsic_charge_e": 0.09}, {"ligand": "Cl", "count": 1, "distances_Å": {"Rh–Cl": [2.231]}, "summed_bond_order": 0.55, "intrinsic_charge_e": -0.52}], "centre's_charge_e": {"intrinsic": 0.44, "Bader": 0.59}, "dipole_moment_D": 2.63, "highest_filled_level_eV": -7.83, "orbital_gap_eV": 4.46, "zero_point_energy_kJ_per_mol": 47.6, "entropy_at_298_K_J_per_mol_K": 357, "atoms_Å": "Rh 0.000 0.000 0.000; C -1.450 -0.849 0.783; O -2.342 -1.374 1.252; C 0.628 0.276 1.656; O 1.038 0.458 2.699; Cl 1.533 0.918 -1.335"}}, {"species": "Rh2Cl2(CO)4", "spin_in_ωB97M-V": "singlet", "spins_relaxed_in_DFT": ["singlet"], "in_PBE0-D3(BJ)": {"ligands": [{"ligand": "CO", "count": 4, "distances_Å": {"Rh–C": [1.838]}, "summed_bond_order": 1.02, "intrinsic_charge_e": 0.03}, {"ligand": "Cl, bridging", "count": 2, "distances_Å": {"Rh–Cl": [2.375, 2.375]}, "summed_bond_order": 0.66, "intrinsic_charge_e": -0.42}], "distances_from_the_first_centre_to_the_others_Å": [3.107], "first_centre's_charge_e": {"intrinsic": 0.36, "Bader": 0.58}, "atoms_Å": "Rh 0.000 0.000 0.000; C -0.133 4.091 -1.810; O -0.202 4.698 -2.767; C -0.090 -1.248 -1.347; O -0.147 -2.011 -2.184; Cl 0.141 1.704 1.649; Rh -0.025 3.096 -0.269; C -1.082 -1.048 1.054; O -1.756 -1.686 1.707; C -1.124 4.292 0.591; O -1.809 5.022 1.125; Cl 1.357 1.458 -1.294"}}, {"species": "RhCl(CO)", "spin_in_ωB97M-V": "triplet", "spins_relaxed_in_DFT": ["singlet", "triplet"], "other_low_spins'_electronic_energies_over_it_kJ_per_mol": {"broken-symmetry singlet": {"ωB97M-V": 12.2, "PBE0-D3(BJ)": 16.0, "r²SCAN-D4": 20.4, "ωB97M(2)": 14.8}}, "in_PBE0-D3(BJ)": {"ligands": [{"ligand": "CO", "count": 1, "distances_Å": {"Rh–C": [1.894]}, "summed_bond_order": 0.93, "intrinsic_charge_e": -0.07}, {"ligand": "Cl", "count": 1, "distances_Å": {"Rh–Cl": [2.265]}, "summed_bond_order": 0.52, "intrinsic_charge_e": -0.62}], "centre's_charge_e": {"intrinsic": 0.69, "Bader": 0.72}, "atoms_Å": "Rh 0.000 0.000 0.000; C -1.193 1.342 0.602; O -1.908 2.146 0.962; Cl 1.426 -1.606 -0.721"}}, {"species": "CO", "spin_in_ωB97M-V": "singlet", "in_PBE0-D3(BJ)": {"bond_lengths_Å": {"C–O": [1.12]}, "atoms_Å": "C 0.000 0.000 0.000; O -1.112 0.001 -0.160"}}, {"species": "Rh(CO)2", "spin_in_ωB97M-V": "doublet", "spins_relaxed_in_DFT": ["doublet"], "in_PBE0-D3(BJ)": {"ligands": [{"ligand": "CO", "count": 2, "distances_Å": {"Rh–C": [1.852]}, "summed_bond_order": 1.1, "intrinsic_charge_e": -0.1}], "centre's_charge_e": {"intrinsic": 0.19, "Bader": 0.28}, "atoms_Å": "Rh 0.000 0.000 0.000; C 1.359 -0.738 -1.020; O 2.176 -1.026 -1.763; C -0.289 1.567 -0.944; O -0.319 2.465 -1.649"}}, {"species": "Cl", "spin_in_ωB97M-V": "doublet"}, {"species": "Rh2Cl2(CO)3", "spin_in_ωB97M-V": "singlet", "spins_relaxed_in_DFT": ["singlet", "triplet"], "other_low_spins'_electronic_energies_over_it_kJ_per_mol": {"triplet": {"ωB97M-V": 23.9, "PBE0-D3(BJ)": 22.1, "r²SCAN-D4": 23.6, "ωB97M(2)": 44.0}}, "in_PBE0-D3(BJ)": {"ligands": [{"ligand": "CO", "count": 2, "distances_Å": {"Rh–C": [1.833]}, "summed_bond_order": 1.03, "intrinsic_charge_e": 0.03}, {"ligand": "CO", "count": 1, "distances_Å": {"Rh–C": [1.812]}, "summed_bond_order": 1.17, "intrinsic_charge_e": -0.03}, {"ligand": "Cl, bridging", "count": 1, "distances_Å": {"Rh–Cl": [2.362, 2.395]}, "summed_bond_order": 0.66, "intrinsic_charge_e": -0.46}, {"ligand": "Cl, bridging", "count": 1, "distances_Å": {"Rh–Cl": [2.277, 2.376]}, "summed_bond_order": 0.95, "intrinsic_charge_e": -0.29}], "distances_from_the_first_centre_to_the_others_Å": [3.031], "first_centre's_charge_e": {"intrinsic": 0.35, "Bader": 0.54}, "atoms_Å": "Rh 0.000 0.000 0.000; C -0.075 3.974 -1.895; O -0.121 4.563 -2.864; C -0.154 -1.243 -1.310; O -0.257 -2.016 -2.142; Cl 0.126 1.683 1.652; Rh -0.004 3.012 -0.335; C -1.068 4.262 0.492; O -1.729 5.026 1.009; Cl 1.341 1.305 -1.297"}}], "relaxed_again_in_plane_waves": {"method": "From the same search, relaxed in rev-vdW-DF2 with the spin held, and with vibrations by finite differences. Its entropy is harmonic, at 1 bar, with softer modes raised to 50 cm⁻¹.", "species": [{"species": "RhCl(CO)2", "in_rev-vdW-DF2": {"spin": "singlet", "entropy_at_298_K_J_per_mol_K": 367, "wavenumbers_cm⁻¹_(imaginary_as_negative)": "56 87 97 372 386 391 475 498 540 623 1999 2069"}}, {"species": "Rh2Cl2(CO)4", "in_rev-vdW-DF2": {"spin": "singlet", "entropy_at_298_K_J_per_mol_K": 539, "wavenumbers_cm⁻¹_(imaginary_as_negative)": "29 44 48 82 85 85 92 92 116 153 237 279 283 308 437 438 441 446 472 485 499 500 500 502 606 611 2011 2014 2064 2083"}}]}, "notes_on_the_results": {"doubts": ["The splitting of Rh2Cl2(CO)4 isn't counted as decomposition. In ωB97M-V, under 0.1% of the formula units in 10 Pa are single RhCl(CO)2 at 100 °C, and 0.156% at 400 °C. The total lacks their reactions with each other, and the oligomers' own channels, but for a neutral ligand's loss.", "ωB97M-V's energy of RhCl(CO)2 → RhCl(CO) + CO is 29 kJ/mol below CCSD(T)'s 204 (both electronic), so the main value is unsure.", "RhCl(CO) has a degenerate ground state, whose spin–orbit lowering (about 14 kJ/mol to first order) is treated only roughly, and may be off by half or more. Every method shares that error."]}, "run_times": ["search over shapes, conformers and spins, with the learned potential OrbMol-v2, 6 runs (2 to 12 atoms): 9 to 171 s each on 4 vCPUs (AMD EPYC, Intel Xeon).", "rev-vdW-DF2 relaxations and vibrations in plane waves, in the DFT code, 3 runs (6 to 12 atoms): 1,882 to 13,280 s each on 8 vCPUs (AMD EPYC, Intel Xeon).", "single points in four functionals in plane waves, in the DFT code, 6 runs (1 to 6 atoms): 57 to 276 s each on 8 vCPUs (AMD EPYC).", "single points in four functionals in plane waves, in the DFT code, in which at least one calculation stopped for want of memory, 3 runs (10 to 12 atoms): 112 to 243 s each on 8 vCPUs (AMD EPYC, Intel Xeon).", "single points in four functionals in plane waves, in the DFT code, 3 runs (10 to 12 atoms): 87 to 356 s each on 16 vCPUs (AMD EPYC).", "PBE0-D3(BJ) relaxations and vibrations, in the DFT code, 5 runs (1 to 6 atoms): 5 to 1,881 s each on 4 vCPUs (AMD EPYC).", "single points in four functionals, with PBE0's charges and bond orders, in the DFT code, 6 runs (1 to 6 atoms): 4 to 193 s each on 4 vCPUs (AMD EPYC).", "survey of the ways to fall apart, with the learned potential OrbMol-v2 (6 atoms): 33 s on 4 vCPUs (AMD EPYC).", "PBE0 single points without and with spin–orbit coupling, in the DFT code, 5 runs (2 to 6 atoms): 3 to 51 s each on 4 vCPUs (AMD EPYC).", "CCSD(T) in a triple-zeta basis, and MP2 in a quadruple-zeta one, in the DFT code, 3 runs (4 to 6 atoms): 48 to 128 s each on 8 vCPUs (AMD EPYC).", "PBE0-D3(BJ) relaxations and vibrations, in the DFT code, 3 runs (10 to 12 atoms): 240 to 4,215 s each on 16 vCPUs (AMD EPYC, Intel Xeon).", "single points in four functionals, with PBE0's charges and bond orders, in the DFT code, 3 runs (10 to 12 atoms): 335 to 617 s each on 8 vCPUs (AMD EPYC).", "PBE0 single points without and with spin–orbit coupling, in the DFT code, 2 runs (10 to 12 atoms): 38 to 143 s each on 8 vCPUs (AMD EPYC).", "CCSD(T), not tried on CPUs once it had given no value on a GPU: 1 s on 4 vCPUs (AMD EPYC).", "CCSD(T) in a triple-zeta basis, and MP2 in a quadruple-zeta one, in the DFT code, 2 runs (1 to 2 atoms): 3 to 4 s each on 4 vCPUs (AMD EPYC).", "CCSD(T) in a triple-zeta basis, and MP2 in a quadruple-zeta one, in the DFT code (10 atoms): 705 s on 16 vCPUs (AMD EPYC)."]}